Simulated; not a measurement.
{"formula": "Y3InO6", "space_group": "R-3", "property": "point defect", "of": {"defect": "interstitial H"}, "method": {"name": "HSE06 supercell at one k-point, with the atoms held where r²SCAN left them after a search in PBEsol, and corrected for its size", "program": "VASP 6.6.1, with our DFT code for the band gap and the permittivities, and pydefect 0.10.1 for the correction", "known_error": "Hydrogen's levels were 0.09 eV from measured ones on average in eight semiconductors, though in wide gaps it came out deep where a shallow state is also seen."}, "notes": ["Charges from +1 to −1 were calculated, in a supercell of 60 atoms whose images lie 9.5 Å apart. There, at one mean-value k-point, away from Γ, VASP relaxed twelve defect structures with PBEsol, and then, with r²SCAN, the best at each charge that the defect held. A relaxation stops, often at its first step in the second functional, once it is predicted to gain under 4 meV more in the first or 8 meV in the second, and that gain is counted. One that runs out of steps may have up to 50 meV left. The size correction (after Kumagai and Oba) uses a static permittivity of 10.5 to 12.1 by axis.", "Only its likeliest places were calculated, so a lower one may have been missed. Only the nearest neighbours are listed, so longer bonds may be left out.", "The remaining notes are on the crystal's structure and ground state.", "The gap in r²SCAN is typically 20 to 30% too narrow, by our tests."], "caution": "Some of these results are doubtful; see the notes after them.", "structure": {"cell": {"a": 9.52, "c": 11.063}, "sites": [["Y", "18f", 0.0407, 0.2665, 0.2065], ["In", "3a", 0, 0, 0], ["In", "3b", 0, 0, 0.5], ["O", "18f", 0.0267, 0.2136, 0.4028], ["O", "18f", 0.028, 0.1872, 0.8752]], "relaxed_in": "r²SCAN", "starting_structure": "a calculated one from the Alexandria database"}, "values": {"host_band_gap_eV": 5.2, "stable_charges": [1, -1], "transition_levels": [{"charges": "+1/-1", "above_valence_band_eV": 3.71, "below_conduction_band_eV": 1.49}]}, "ground_state": {"method": "r²SCAN", "program": "our DFT code", "energy_above_hull_meV_per_atom": 9, "magnetic_order": "none"}, "notes_on_the_results": {"notes": ["VASP then ran HSE06 on four of the defect's structures and on the perfect cell, with the atoms held. Those are the states that were stable in r²SCAN or might become so, and the hybrid hasn't tested any other charge. The valence-band top is the perfect cell's highest level, moved by r²SCAN's step from its k-point to the true top, and the gap of 5.2 eV is HSE06's by our DFT code.", "As the Fermi level rises through the gap, the defect's charge goes from +1 to −1. (+1/−1) lies 3.71 eV above the valence-band top and 1.49 eV below the conduction-band bottom. It takes more than one electron at once (negative U), and there the charge 0 lies 1.01 eV higher.", "Counting from the valence-band top, the study from r²SCAN's energies, in the same gap, has (+1/−1) at 3.60 eV.", "At a charge of +1, it has 1 O at 0.98 Å. At a charge of −1, it has 3 Y at 2.32 Å, 1 In at 2.38 Å and 6 O at 2.53 Å.", "HSE06 often makes so wide a gap too narrow, by a few tenths of an eV or, in the widest, by over 2 eV, so levels may lie further from one edge or both than is given, and one just inside the true gap may be missed.", "The remaining notes are on the crystal's structure and ground state.", "Learned potentials relaxed some other structures of this formula and put them higher, and DFT didn't calculate them, so one may still be lower."]}, "run_times": {"this_property": ["Our DFT code, r²SCAN single point (20 atoms, 32 k-points): 5 s on 4 vCPUs (AMD EPYC 9R45).", "Our DFT code, HSE06 single point with band energies (20 atoms, 3×3×3 k-mesh, bands at 2 k-points): 82 s on 16 vCPUs (AMD EPYC).", "Our DFT code, r²SCAN single point with band energies (20 atoms, 81 k-points, bands at 4 k-points): 15 s on 4 vCPUs (Intel Xeon Platinum 8259CL).", "Our DFT code, r²SCAN DFPT Γ-point phonons, permittivity and Born charges with their ground state (20 atoms, 32 k-points, further k-points of its own for the field's response): 24 s on 16 vCPUs (AMD EPYC).", "pydefect, finite-size charge corrections, 20 runs: 2 to 6 s each on 4 vCPUs (AMD EPYC), summing to 59 s.", "Its runs, timed or not, include those on the perfect crystal, and the semilocal search for the defect's structures."]}}